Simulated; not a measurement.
{"formula": "C2H12F6N2Si", "space_group": "C2/c", "property": "spin–orbit splittings at the band edges", "method": {"name": "r²SCAN with spin–orbit coupling", "program": "dft", "known_error": "In our tests on 11 semiconductors with no atom heavier than tellurium, r²SCAN's split-off energies were typically 5% under the measured ones (in Carrier and Wei, arXiv:cond-mat/0403409), while its gaps are usually too narrow, and its spin splittings have had only one test against measurement (Sakano et al., arXiv:1205.3005)."}, "notes": ["The bands, and so the gap, were made self-consistent with spin–orbit coupling, with no atom moved.", "The crystal has an inversion, which with time reversal keeps every level twofold, so no band's spins are split.", "Coordinates of k are in the reciprocal axes of the conventional cell.", "The remaining notes are on the crystal's structure and ground state.", "In a crystal of molecules, the gap in r²SCAN+rVV10 was typically 35 to 45% narrower than by G₀W₀ in our tests."], "values": {"r²SCAN_gap_without_the_coupling_eV": 7.79, "r²SCAN_gap_with_the_coupling_eV": 7.79, "valence_top_at": "near k = (0.08, 0.75, 0)", "conduction_bottom_at": "Γ", "valence_spin_splitting_meV": 0, "valence_spin_splitting_coefficient_α_eV_Å": 0, "conduction_spin_splitting_meV": 0, "conduction_spin_splitting_coefficient_α_eV_Å": 0}, "structure": {"cell": {"a": 9.648, "b": 9.352, "c": 9.129, "beta": 100.68}, "sites": [["N", "8f", 0.2245, 0.0343, 0.085], ["H", "8f", 0.1161, 0.3845, 0.4294], ["H", "8f", 0.1424, 0.0887, 0.0199], ["H", "8f", 0.1428, 0.4845, 0.0724], ["H", "8f", 0.1822, 0.0282, 0.6575], ["H", "8f", 0.212, 0.3908, 0.854], ["H", "8f", 0.2329, 0.1261, 0.426], ["Si", "4e", 0, 0.7982, 0.25], ["C", "8f", 0.1946, 0.4458, 0.5042], ["F", "4e", 0, 0.6181, 0.25], ["F", "4e", 0, 0.9795, 0.25], ["F", "8f", 0.0049, 0.2001, 0.9366], ["F", "8f", 0.1797, 0.2004, 0.78]], "relaxed_in": "r²SCAN+rVV10", "starting_structure": "a calculated one from the Materials Project"}, "ground_state": {"method": "r²SCAN+rVV10", "program": "dft", "energy_above_hull_meV_per_atom": 51, "magnetic_order": "none"}, "notes_on_the_results": {"notes": ["Without the coupling, neither edge is a threefold level that lies clear of the other bands, so no split-off energy is given."]}, "run_times": {"this_property": ["r²SCAN single point (46 atoms, 24 k-points): 12 s on 4 vCPUs (Intel Xeon).", "r²SCAN single point (46 atoms, 100 k-points): 6 s on 16 vCPUs (AMD EPYC).", "r²SCAN single point with band energies, 2 runs (46 atoms, 24 k-points): 5 s (bands at 14 k-points) and 17 s (bands at 79 k-points) on 16 vCPUs (Intel Xeon).", "r²SCAN+SOC single point with band energies (46 atoms, 24 k-points, with a search for the band edges over many further k-points): 38 s on 16 vCPUs (Intel Xeon).", "Together these used 18 vCPU-minutes."]}}